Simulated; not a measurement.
{"formula": "La5Zn2Sb", "space_group": "I4/mcm", "property": "Bader charges", "method": {"name": "r²SCAN, with Bader's analysis of the density", "program": "our DFT code", "known_error": "In our tests on over 100 crystals, our DFT code's and VASP's mean charges of an element differed by 0.01 e in the median, and by about 0.3 e at most, in perchlorates, where our DFT code's match a calculation with all the electrons."}, "notes": ["Sites are numbered by element in the order of the structure's list, and are given only where an element's atoms differ by 0.05 e or more.", "A Bader charge is not an oxidation state: in a salt it's usually smaller, and in an alloy it also counts how the atoms share the space.", "Our own script averages the atoms' charges, and gives any maximum of the density on a bond between two like atoms of a non-metal or metalloid to those atoms.", "Electrons between the atoms, as in an electride, count as an atom's unless the density has a maximum there.", "The values leave out spin–orbit coupling."], "caution": "The crystal's structure or ground state is in some doubt; see the notes after the results.", "structure": {"cell": {"a": 8.67, "c": 13.109}, "sites": [["La", "4c", 0, 0, 0], ["La", "16l", 0.1562, 0.6562, 0.1445], ["Zn", "8h", 0.3607, 0.8607, 0], ["Sb", "4a", 0, 0, 0.25]], "relaxed_in": "r²SCAN", "starting_structure": "a calculated one from the Alexandria database"}, "values": {"mean_charges_e": {"La": 0.96, "Zn": -1.48, "Sb": -1.83}, "charges_of_unlike_sites_e": {"La1": 1.11, "La2": 0.92}, "mean_basin_volumes_Å3": {"La": 28.7, "Zn": 30.2, "Sb": 42.6}}, "ground_state": {"method": "r²SCAN", "program": "our DFT code", "energy_above_hull_meV_per_atom": 26, "magnetic_order": "ferromagnetic"}, "notes_on_the_results": {"notes": ["The remaining notes are on the crystal's structure and ground state.", "DFT often gives a metal weak moments that the real one lacks, so this one's may not be real."]}, "run_times": {"this_property": ["Our DFT code, r²SCAN single point with Bader charges, 2 runs (16 atoms, 200 k-points, spin-polarised): 66 to 80 s each on 16 vCPUs (AMD EPYC)."]}}